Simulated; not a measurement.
{"formula": "BaCu3Zn", "space_group": "P2_1/m", "property": "relaxed structure and formation energy", "method": {"name": "r²SCAN", "program": "dft", "known_error": "On alloys and other crystals with few anions or none in our tests, it missed measured formation enthalpies by 0.05 eV per atom and volumes by 1.5% on average. Its competing phases and elements may have used any of our builds. Put on one zero, their energies agreed within 0.13 meV per atom in nine of ten, but about one magnetic run in fifty ended in another state."}, "notes": ["A learned potential took the relaxation's first steps, and DFT finished it. No distortion of lower symmetry was looked for, except any that an order of spins or orbitals brings, so the crystal may be unstable against one.", "The hull is built from a list of measured and predicted phases of these elements, in the same method. Most of those were relaxed by a learned potential and then loosely by DFT, which in a few left the potential's cell as it was.", "In our tests the cohesive energies of 22 transition metals missed by 0.4 eV per atom on average, and a compound carries its elements' errors in proportion.", "The states at the Fermi level are averaged over about 0.1 eV.", "A label such as Cu1 counts that element's sites, in the structure's order.", "The formation energy is relative to bcc Ba, fcc Cu and hcp Zn."], "values": {"formation_energy_eV_per_atom": -0.058, "energy_above_hull_meV_per_atom": 45, "cohesive_energy_eV_per_atom": 3.1, "band_gap_eV": 0.0, "states_at_fermi_level_per_eV_per_atom": 0.49, "unenhanced_sommerfeld_coefficient_mJ_per_K2_per_mol_of_atoms": 1.14, "density_g_per_cm3": 6.08, "volume_Å3_per_atom": 21.47, "magnetic_order": "none", "dimensions_of_bonding": 3, "is_polar": false, "nearest_neighbours_Å": {"Cu–Zn": 2.41, "Cu–Cu": 2.43, "Ba–Cu": 3.35}, "neighbours": {"Ba": "9 Cu at 3.35 to 3.60 Å and 3 Zn (1 at 3.51 and 2 at 3.57 Å)", "Cu1": "2 Zn at 2.41 and 2.44 Å, 4 Cu (2 at 2.43 and 2 at 2.44 Å) and 3 Ba (1 at 3.35 and 2 at 3.60 Å)", "Cu2": "5 Cu at 2.43 to 2.63 Å, 2 Zn at 2.49 and 2.50 Å and 3 Ba (1 at 3.37, 1 at 3.38 and 1 at 3.41 Å)", "Zn": "6 Cu at 2.41 to 2.50 Å and 3 Ba (1 at 3.51 and 2 at 3.57 Å)"}, "lowest_mixture_of_other_formulas": [{"formula": "BaCu2Zn", "space_group": "R-3m", "share_of_atoms": 0.8, "formation_energy_eV_per_atom": -0.129, "structure_is_from": "Alexandria"}, {"formula": "Cu", "share_of_atoms": 0.2}], "energy_above_that_mixture_meV_per_atom": 45}, "structure": {"cell": {"a": 4.848, "b": 6.403, "c": 6.926, "beta": 92.77}, "sites": [["Ba", "2e", 0.2235, 0.25, 0.1554], ["Cu", "2e", 0.0176, 0.25, 0.6866], ["Cu", "4f", 0.2533, 0.5512, 0.5546], ["Zn", "2e", 0.5148, 0.25, 0.701]], "relaxed_in": "r²SCAN", "before_relaxation": {"source": "a calculated one from the Alexandria database", "space_group": "P2_1/m", "cell": {"a": 4.911, "b": 6.425, "c": 7.031, "beta": 92.8}, "sites": [["Ba", "2e", 0.221, 0.25, 0.1586], ["Cu", "2e", 0.0171, 0.25, 0.6928], ["Cu", "4f", 0.2537, 0.5509, 0.5532], ["Zn", "2e", 0.5152, 0.25, 0.7099]]}}, "notes_on_the_results": {"notes": ["Another structure of this formula, one from Alexandria in space group C2/m, lies 4 meV per atom below the crystal, which counts as a tie, and its volume is about 6% smaller.", "No lower state came from starting with parallel spins."]}, "run_times": {"relaxation_and_ground_state": ["The learned potential PET-MAD, first guess at the structure, which DFT may not use (10 atoms): 14 s on 4 vCPUs (AMD EPYC).", "r²SCAN single point, 2 runs (10 atoms): 19 s (48 k-points, spin-polarised) and 19 s (144 k-points, light settings) on 4 vCPUs (Intel Xeon).", "r²SCAN single point, 3 runs (10 atoms): from 12 s (144 k-points, spin-polarised, light settings) to 19 s (400 k-points) on 16 vCPUs (Intel Xeon), summing to 46 s.", "r²SCAN relaxation, 2 runs (10 atoms): 12 s (400 k-points, 4 steps) and 15 s (200 k-points, 5 steps) on 16 vCPUs.", "r²SCAN single point with band energies (10 atoms, 210 k-points, bands at 320 k-points): 11 s on 16 vCPUs (AMD EPYC).", "Together these used 26 vCPU-minutes."]}}